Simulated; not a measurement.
{"property": "core-level binding energies and their shifts (XPS)", "surface": "bare monoclinic ZrO₂(-111)", "species": "H2Se (hydrogen selenide), after a reaction on the surface. It is split into HSe (bonded to the surface's Zr) and H (bonded to the surface's O). Within the adsorbate 1 Se–H bond opened.", "structure_from": "r²SCAN+rVV10 in our DFT code relaxed it, after a search with a learned potential. That search was for the whole adsorbate and met this product on the way, so other products may lie lower, and the barrier to it wasn't calculated. In that functional it lies at -1.66 eV from the clean slab and the free adsorbate.", "series": ["Core levels of the products of the adsorption of the hydrides of Ge, As, Se and Br on bare monoclinic ZrO₂(-111), changing the element", "Core levels of the products of the adsorption of the hydrides of group 16 on bare monoclinic ZrO₂(-111), changing the element", "Core levels of the products of the adsorption of H2Se on bare oxides, changing the oxide"], "slab": "The slab was cut from the bulk crystal, with 3 trilayers, of which the lowest is held. Its back is bare and relaxed. Here its cell has 72 O, 36 Zr, Se and 2 H in all, on 1.33 nm², which makes 0.75 of the added species per nm².", "definition": "A binding energy is the energy that takes one electron out of that atom's core shell, with the other electrons relaxed and the nuclei held, as in the main line of an X-ray photoelectron spectrum (XPS). It counts from the clean face's vacuum level, with the substrate's own lines held where they are on the clean face, as spectra are aligned in practice. A measured spectrum counts from the sample's Fermi level, and so lies several eV lower, so it's the distances between the lines here, the substrate's included, that compare with one. A shift is this line less the other, so that a positive one is a higher binding energy. Its initial-state part is the change in the depth of the shell's Kohn–Sham level without a hole, and its final-state part is the rest, which is negative where the hole is better screened. Satellites, multiplets and vibrations are left out.", "method": "Plane-wave PAW DFT in VASP 6.6.1, in r²SCAN, HSE06 and PBEsol, all on that one structure, with a cutoff of 450 eV, real-space projectors, Gaussian smearing of 0.05 eV, the Γ point, and the Coulomb kernel cut off across the vacuum. The PAW files are O, Zr_sv, Se_GW and H. Each energy is the difference of two self-consistent total energies, with and without the hole (ΔSCF). The hole is spherical and has no spin, and the rest of the core is frozen. The runs have no spin. The electron leaves the slab. Our own classical correction turns the thin slab, with a hole in every cell, into a thick solid with one hole. It treats the hole as a charge in a layered dielectric (after Komsa and Pasquarello, Phys. Rev. Lett. 110, 095505, 2013), whose permittivity is the slab's own answer to a field in r²SCAN. With a hole the bands' fillings are held, with few or no empty bands, so VASP's warnings of too few bands and of their order are expected. The energy is minimised until a step gains under 3 meV, or for at most 16 steps (twice, if those still gain over 30), in PBEsol from the ground state's orbitals, and then in each other functional from the last one's. That aims at the state which grows out of the ground state, though where the hole pulls an empty level down, electrons can drift into it. Charges are Bader's, from critic2, and count the hole's own. They're only a rough guide to a shift, since a hole makes its atom's basin swell, and the border between two atoms of one element moves easily. So a species' gain of Bader electrons overstates what the hole draws from the slab, most of all where its atom is bonded to the surface. A bond here is a distance within about 0.4 Å of the sum of two covalent radii.", "scale": "The calculation gives only differences, so each functional is made to match one measured line of each element, which no shift depends on: Se 3d5/2 at 53.1 eV from the Fermi level in 2H-NbSe₂ (as given by Merentsov et al., 2023), with HSE06 made to match r²SCAN on H2Se gas instead; Zr 3d5/2 at 178.8 eV from the Fermi level in zirconium (as given by the X-Ray Data Booklet), with HSE06 made to match r²SCAN on ZrCl4 gas instead; O 1s at 539.9 eV in H2O gas (as given by Ozaki et al., 2016). ", "known_errors": "Our lab check was on OH, water and small molecules on oxides, half of them on TiO₂. r²SCAN missed 14 measured shifts between two lines of one element in one sample by 0.30 eV on average, or 11% of their mean size (HSE06 by 0.31 eV and PBEsol by 0.29 eV), and by 1.1 at most, and had the right sign in 14 of the 14 of 0.2 eV or more. It missed 4 distances between lines of unlike elements by 0.34 eV on average, or 0.16% (HSE06 by 0.26 eV and PBEsol by 0.53 eV), and by 0.5 at most. That met our own marks. It had no case like this one, with such a species on this sort of substrate, so these values' errors may be larger. A transition metal's own line in a compound is less sure: r²SCAN missed 6 measured shifts of Ti, Cr, Fe and Co between gases by 0.45 eV on average, or 18% (HSE06 by 0.30 eV). The scale of Se and Zr is set in a metallic crystal, and carries over to other materials less well. On such scales r²SCAN's binding energies of gases were off from measurements by -0.1 to +0.1 eV for Sn, -1.2 to -0.3 eV for Ti, -1.1 to -0.3 eV for Cr, +0.3 to +0.4 eV for Fe and +0.2 to +0.9 eV for Co (at most 0.3%), and no other element was tested. A distance between such a line and another element's has that error too, and shifts between like compounds should be surer. On the molecules by which we chose the PAW files, r²SCAN's shifts differed on average from those of all-electron PySCF, whose whole core relaxes, by 0.03 eV for Se (2%; 2 molecules; 0.03 eV in the final-state part alone), 0.05 eV for Zr (2%; 4 molecules; 0.05 eV in the final-state part alone) and 0.03 eV for O (2%; 8 molecules; 0.05 eV in the final-state part alone). In tests on a few insulators and semiconductors, a line moved by 0.03 eV on average and 0.16 at most with the holes twice as far apart, at the same coverage (21 holes, in PBEsol); by 0.03 eV on average and 0.10 at most with a thicker slab (9 holes, in PBEsol); by 0.01 eV on average and 0.08 at most with a finer k-mesh (15 holes, in PBEsol); by 0.03 eV on average and 0.13 at most with a cutoff of 600 eV and exact projectors (9 holes, in r²SCAN). Between our thin slabs of one compound, the distance of the substrate's own lines from each other varies by up to about 0.4 eV (0.7 in SrTiO₃). No shift of a surface species from a free molecule was checked against measurements, and such a one also has the error of the face's vacuum level. The lines are for this coverage, and include the field of the species in the other cells. In three PBEsol tests outside metals, a quarter of the coverage moved a line by 0.14 to 0.37 eV, or 14 to 27% of the species' change to the vacuum level. A line also depends on its structure: bonds 0.02 Å shorter moved one molecule's Hf 4f by 0.22 eV.", "substrate": {"about": "Its own lines are of a hole on one atom near the clean slab's middle, which is only 4 Å under its outermost atoms, moved by their initial-state shifts to the mean of that element's atoms there.", "binding_energy_eV": {"Zr 3d5/2": {"r²SCAN": 186.73, "HSE06": 186.76, "PBEsol": 186.43}, "O 1s": {"r²SCAN": 535.15, "HSE06": 535.18, "PBEsol": 535.34}}, "standard_deviation_of_those_atoms'_levels_in_r²SCAN_eV": {"Zr": 0.09, "O": 0.29}, "electronic_permittivity_in_the_slab's_middle_in_r²SCAN": 4.9, "change_of_the_vacuum_level_from_the_clean_face's_in_r²SCAN_eV": 0.09}, "lines": [{"line": "Se 3d5/2", "atom": "Se1", "which_is": "Se in HSe, bonded to H, and to 2 Zr of the surface", "atoms_like_it_with_itself": 1, "bond_lengths_ang": {"H": [1.47], "surface Zr": [2.91, 2.99]}, "height_over_the_clean_face's_outermost_heavy_atom_ang": 1.2, "binding_energy_eV": {"r²SCAN": 59.25, "HSE06": 59.3, "PBEsol": 59.1}, "shifts": [{"from": "free H2Se's Se bonded to 2 H", "eV": {"r²SCAN": -3.22, "HSE06": -3.17, "PBEsol": -3.11}, "initial-state_part_in_r²SCAN_eV": -0.85, "final-state_part_in_r²SCAN_eV": -2.37}], "in_r²SCAN": {"bader_charge_without_and_with_the_hole_e": [-0.53, -0.17], "species'_gain_of_bader_electrons_with_the_hole": 0.32, "correction_for_the_hole's_images_already_included_eV": 2.42}}, {"line": "Zr 3d5/2", "atom": "Zr2", "which_is": "surface Zr bonded to 6 O, and to Se of the species", "atoms_like_it_with_itself": 2, "bond_lengths_ang": {"O": [1.98, 2.08, 2.18, 2.26, 2.3, 2.3], "species Se": [2.99]}, "height_over_the_clean_face's_outermost_heavy_atom_ang": -0.8, "binding_energy_eV": {"r²SCAN": 186.49, "HSE06": 186.51, "PBEsol": 186.2}, "shifts": [{"from": "the substrate's own line", "eV": {"r²SCAN": -0.24, "HSE06": -0.26, "PBEsol": -0.23}, "initial-state_part_in_r²SCAN_eV": -0.21, "final-state_part_in_r²SCAN_eV": -0.03}], "in_r²SCAN": {"bader_charge_without_and_with_the_hole_e": [2.61, 2.6], "range_of_the_like_atoms'_initial-state_shifts_from_this_one_eV": [0.0, 0.25], "correction_for_the_hole's_images_already_included_eV": 2.21}}, {"line": "O 1s", "atom": "O3", "which_is": "surface O bonded to H and 2 Zr", "atoms_like_it_with_itself": 1, "bond_lengths_ang": {"H": [0.96], "Zr": [2.17, 2.21]}, "height_over_the_clean_face's_outermost_heavy_atom_ang": 0.1, "binding_energy_eV": {"r²SCAN": 536.69, "HSE06": 536.72, "PBEsol": 536.74}, "shifts": [{"from": "the substrate's own line", "eV": {"r²SCAN": 1.55, "HSE06": 1.54, "PBEsol": 1.4}, "initial-state_part_in_r²SCAN_eV": 0.39, "final-state_part_in_r²SCAN_eV": 1.16}], "in_r²SCAN": {"bader_charge_without_and_with_the_hole_e": [-1.32, -0.82], "correction_for_the_hole's_images_already_included_eV": 2.26}}], "agreement_of_the_functionals": {"shifts_whose_sign_they_agree_on": 3, "shifts_whose_sign_they_disagree_on": 0, "their_mean_span": "0.09 eV, or 6% of the shifts' mean size"}, "clean_face's_top_atoms'_binding_energies_in_r²SCAN_eV": ["O bonded to 2 Zr, 0.0 Å deep: 534.21", "Zr bonded to 6 O, 1.4 Å deep: 186.75", "O bonded to 3 Zr, 0.4 Å deep: 534.88", "Zr bonded to 7 O, 1.4 Å deep: 186.50", "O bonded to 4 Zr, 2.1 Å deep: 535.05", "O bonded to 3 Zr, 0.9 Å deep: 534.73", "O bonded to 3 Zr, 2.5 Å deep: 534.99"], "structure": {"about": "In Å, with z along the outward normal. The atoms with lines are numbered, and the rest of the species and the slab's nearest atoms follow.", "cell_ang": [[11.97, 0.0, 0.0], [-4.981, 11.115, 0.0], [0.0, 0.0, 21.0]], "atoms": ["Se1 0.00 0.00 0.00", "Zr2 2.23 0.22 -1.98", "O3 -1.85 3.00 -1.11", "H 0.25 -1.35 0.50", "H -1.98 2.33 -0.43", "O 3.82 -0.65 -1.17", "O 3.19 -0.53 -3.67", "Zr -3.48 3.96 -2.18", "O 3.57 1.93 -2.08", "Zr -0.67 2.16 -2.79", "O 1.23 -1.80 -1.99", "O 0.40 0.34 -3.35", "O 1.11 2.21 -1.72", "O -2.43 3.21 -3.69", "O -2.07 5.54 -2.13", "O -2.02 0.62 -2.53", "Zr -0.79 -1.23 -2.52", "O -4.60 2.09 -1.73", "O 0.25 4.14 -3.19", "Zr 4.86 -1.48 -2.63", "Zr 2.33 3.72 -2.39"]}, "run_times": ["the ground state of a slab in VASP, in PBEsol and then r²SCAN and then HSE06, with its answer to a field (111 atoms): 4,173 s on 16 vCPUs (Intel Xeon).", "a core hole of a slab in VASP, in PBEsol and then r²SCAN and then HSE06, 3 runs (111 atoms): 1,643 to 2,221 s each on 16 vCPUs (AMD EPYC)."]}